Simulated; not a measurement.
{"formula": "Y2MoC2", "space_group": "P4_2/mnm", "property": "relaxed structure and formation energy", "method": {"name": "r²SCAN", "program": "dft", "known_error": "On alloys and other crystals with few anions or none in our tests, it missed measured formation enthalpies by 0.05 eV per atom and volumes by 1.5% on average. Its competing phases and elements may have used any of our builds. Put on one zero, their energies agreed within 0.13 meV per atom in nine of ten, but about one magnetic run in fifty ended in another state."}, "notes": ["A learned potential took the relaxation's first steps, and DFT finished it. No distortion of lower symmetry was looked for, except any that an order of spins or orbitals brings, so the crystal may be unstable against one.", "The hull is built from a list of measured and predicted phases of these elements, in the same method. Most of those were relaxed by a learned potential and then loosely by DFT, which in a few left the potential's cell as it was.", "In our tests the cohesive energies of 22 transition metals missed by 0.4 eV per atom on average, and a compound carries its elements' errors in proportion.", "The states at the Fermi level are averaged over about 0.1 eV.", "A label such as C1 counts that element's sites, in the structure's order.", "The formation energy is relative to hcp Y (ferromagnetic in r²SCAN, unlike the real metal; the moments lower that metal by about 40 meV per Y atom), bcc Mo and graphite.", "Our list of phases has no other structure of this formula, so none was compared."], "values": {"formation_energy_eV_per_atom": -0.432, "energy_above_hull_meV_per_atom": 6, "cohesive_energy_eV_per_atom": 6.25, "band_gap_eV": 0.0, "states_at_fermi_level_per_eV_per_atom": 0.39, "unenhanced_sommerfeld_coefficient_mJ_per_K2_per_mol_of_atoms": 0.92, "density_g_per_cm3": 6.08, "volume_Å3_per_atom": 16.27, "magnetic_order": "none", "dimensions_of_bonding": 3, "is_polar": false, "nearest_neighbours_Å": {"Mo–C": 2.09, "Y–C": 2.43}, "neighbours": {"Y": "4 C (1 at 2.43, 1 at 2.48 and 2 at 2.58 Å), 6 Y (1 at 3.10, 1 at 3.26 and 4 at 3.46 Å) and 5 Mo (2 at 3.21, 1 at 3.40 and 2 at 3.46 Å)", "Mo": "4 C (2 at 2.09 and 2 at 2.12 Å), 1 Mo at 2.85 Å and 10 Y (4 at 3.21, 2 at 3.40 and 4 at 3.46 Å)", "C1": "2 Mo at 2.12 Å (180° apart) and 4 Y at 2.58 Å", "C2": "2 Mo at 2.09 Å (86° apart) and 4 Y (2 at 2.43 and 2 at 2.48 Å)"}, "lowest_mixture_of_other_formulas": [{"formula": "Y2Mo2C3", "space_group": "C2/m", "share_of_atoms": 0.7, "formation_energy_eV_per_atom": -0.446, "structure_is_by_analogy": true}, {"formula": "Y2C", "space_group": "R-3m", "share_of_atoms": 0.3, "formation_energy_eV_per_atom": -0.418, "structure_is_from": "the Materials Project"}], "energy_above_that_mixture_meV_per_atom": 6}, "structure": {"cell": {"a": 5.736, "c": 9.888}, "sites": [["Y", "8j", 0.2008, 0.2008, 0.3433], ["Mo", "4f", 0.1759, 0.1759, 0], ["C", "4c", 0, 0.5, 0], ["C", "4e", 0, 0, 0.1547]], "relaxed_in": "r²SCAN", "before_relaxation": {"source": "a guess, made by putting other elements into another crystal's structure, and relaxing or resizing it with learned potentials", "space_group": "P4_2/mnm", "cell": {"a": 5.703, "c": 10.03}, "sites": [["Y", "8j", 0.1995, 0.1995, 0.3458], ["Mo", "4f", 0.1752, 0.1752, 0], ["C", "4c", 0, 0.5, 0], ["C", "4e", 0, 0, 0.1528]]}}, "notes_on_the_results": {"notes": ["Through its 4 C, Y shares edges with 1 Y and 2 Mo, and corners with 10 Y (Y–C–Y 82 to 180°) and 4 Mo. Through its 4 C, Mo shares edges with 4 Y and 1 Mo, and corners with 8 Y and 2 Mo (Mo–C–Mo 180°).", "The relaxed crystal is itself among the listed phases, one built by analogy with a form of Nd₂MoC₂.", "No lower state came from starting with parallel or opposed spins."]}, "run_times": {"relaxation_and_ground_state": ["The learned potential PET-MAD, first guess at the structure, which DFT may not use (20 atoms): 15 s on 4 vCPUs (AMD EPYC).", "r²SCAN single point, 6 runs (20 atoms): from 10 s (108 k-points, light settings) to 30 s (36 k-points, spin-polarised) on 4 vCPUs, summing to 1.9 min.", "r²SCAN single point, 6 runs: from 9 s (20 atoms, 294 k-points) to 30 s (40 atoms, 50 k-points, spin-polarised, light settings) on 16 vCPUs (AMD EPYC), summing to 1.9 min.", "r²SCAN relaxation (20 atoms, 128 k-points, 5 steps): 13 s on 16 vCPUs (AMD EPYC).", "r²SCAN single point with band energies (20 atoms, 150 k-points, bands at 88 k-points): 16 s on 16 vCPUs (AMD EPYC).", "Together these used 46 vCPU-minutes."]}}